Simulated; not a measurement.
{"property": "core-level binding energies and their shifts (XPS)", "surface": "bare C54-TiSi₂(001)", "species": "Ta(NMe2)5 (pentakis(dimethylamido)tantalum), adsorbed whole. 2 of its H are each bonded to 1 Ti of the surface; 2 of its C are each bonded to 1 Ti of the surface.", "structure_from": "r²SCAN+rVV10 in our DFT code relaxed it, after a search with a learned potential. It's the lowest structure found in which the adsorbate stays whole, but the search also met a lower product of a reaction. In that functional it lies at -1.59 eV from the clean slab and the free adsorbate.", "series": ["Core levels after adsorption of compounds of Ta on bare C54-TiSi₂(001), changing the ligands", "Core levels after adsorption of Ta(NMe2)5 on bare silicides and aluminides, changing the compound"], "slab": "The slab was cut from the bulk crystal, with 4 atomic layers. The lowest 2 are held at the bulk's places. Here its cell has 32 Ti, 64 Si, Ta, 10 C, 5 N and 30 H in all, on 1.57 nm², which makes 0.64 of the added species per nm². This four-layer slab takes a slight (2×1) distortion, which is calculated and not a measured one. The clean face is metastable, as a rearranged form of a slab of 96 atoms lies about 1.1 eV lower in r²SCAN+rVV10.", "definition": "A binding energy is the energy that takes one electron out of that atom's core shell, with the other electrons relaxed and the nuclei held, as in the main line of an X-ray photoelectron spectrum (XPS). It counts from the Fermi level. For a shift from a gas, the clean face's work function is added. A shift is this line less the other, so that a positive one is a higher binding energy. Its initial-state part is the change in the depth of the shell's Kohn–Sham level without a hole, and its final-state part is the rest, which is negative where the hole is better screened. Satellites, multiplets and vibrations are left out.", "method": "Plane-wave PAW DFT in VASP 6.6.1, in r²SCAN, RPBE and PBEsol, all on that one structure, with a cutoff of 450 eV, real-space projectors, Gaussian smearing of 0.15 eV, a Γ-centred 3×3 mesh, and the Coulomb kernel cut off across the vacuum. The PAW files are Ti_sv, Si_GW, Ta_pv, C, N_GW and H. Each energy is the difference of two self-consistent total energies, with and without the hole (ΔSCF). The hole is spherical and has no spin, and the rest of the core is frozen. The runs have no spin. The electron goes to the Fermi level. Our own classical correction, for a charge and its mirror image with the calculated dipole, takes out the repulsion of the hole's periodic images. Charges are Bader's, from critic2, and count the hole's own. They're only a rough guide to a shift, since a hole makes its atom's basin swell, and the border between two atoms of one element moves easily. So a species' gain of Bader electrons overstates what the hole draws from the slab, most of all where its atom is bonded to the surface. A bond here is a distance within about 0.4 Å of the sum of two covalent radii.", "scale": "The calculation gives only differences, so each functional is made to match one measured line of each element, which no shift depends on: Ta 4f7/2 at 21.6 eV from the Fermi level in tantalum (as given by the X-Ray Data Booklet); C 1s at 290.84 eV in CH4 gas (as given by Wang and Chong, 2025); N 1s at 405.52 eV in NH3 gas (as given by Jana and Herbert, 2023); Ti 2p3/2 at 453.8 eV from the Fermi level in titanium (as given by the X-Ray Data Booklet); Si 2p3/2 at 107.1 eV in SiH4 gas (our estimate from the 107.3 eV that Ozaki et al., 2016 give for Si 2p, which we take for the doublet's centre).", "known_errors": "Our lab check was on faces of metals, clean and with atoms or small molecules. r²SCAN missed 19 measured shifts of the substrate's own top atoms by 0.07 eV on average, or 20% of their mean size (RPBE by 0.06 eV and PBEsol by 0.06 eV), and by 0.1 at most, and had the right sign in 15 of the 15 of 0.2 eV or more. It missed 34 binding energies by 0.20 eV on average, or 0.05% (RPBE by 0.26 eV and PBEsol by 0.27 eV), and by 0.7 at most. In a change of those from one species or surface to another it missed by 0.29 eV, or 23% of the changes' mean size. That met our own marks. It had no case like this one, with such a species on this sort of substrate, so these values' errors may be larger. A transition metal's own line in a compound is less sure: r²SCAN missed 6 measured shifts of Ti, Cr, Fe and Co between gases by 0.45 eV on average, or 18% (HSE06 by 0.30 eV). The scale of Ta and Ti is set in a metallic crystal, and carries over to other materials less well. On such scales r²SCAN's binding energies of gases were off from measurements by -0.1 to +0.1 eV for Sn, -1.2 to -0.3 eV for Ti, -1.1 to -0.3 eV for Cr, +0.3 to +0.4 eV for Fe and +0.2 to +0.9 eV for Co (at most 0.3%), and no other element was tested. A distance between such a line and another element's has that error too, and shifts between like compounds should be surer. On the molecules by which we chose the PAW files, r²SCAN's shifts differed on average from those of all-electron PySCF, whose whole core relaxes, by 0.19 eV for Ta (6%; 3 molecules; 0.07 eV in the final-state part alone), 0.05 eV for C (1%; 10 molecules; 0.03 eV in the final-state part alone), 0.04 eV for N (1%; 8 molecules; 0.02 eV in the final-state part alone), 0.09 eV for Ti (3%; 3 molecules; 0.10 eV in the final-state part alone) and 0.18 eV for Si (7%; 6 molecules; 0.11 eV in the final-state part alone). In tests on Al, Cu or Ru, a line moved by 0.02 eV on average and 0.07 at most with the holes twice as far apart, at the same coverage (6 holes, in PBEsol); by 0.01 eV on average and 0.02 at most with a finer k-mesh (6 holes, in PBEsol); by 0.04 eV on average and 0.14 at most with a cutoff of 600 eV and exact projectors (6 holes, in r²SCAN). At the top of a tall species the holes' distance moved one by 0.11 eV. No thicker slab of a metal was tested. No shift of a surface species from a free molecule was checked against measurements, and such a one also has the error of the face's vacuum level. The lines are for this coverage, and include the field of the species in the other cells. In three PBEsol tests outside metals, a quarter of the coverage moved a line by 0.14 to 0.37 eV, or 14 to 27% of the species' change to the vacuum level. A line also depends on its structure: bonds 0.02 Å shorter moved one molecule's Hf 4f by 0.22 eV.", "substrate": {"about": "Its own lines are of a hole in a supercell of 108 atoms of the bulk crystal, at the slab's calculated lattice. The scales' crystals have lattices of their own, so even a pure metal's line can differ a little from the one that sets its scale.", "binding_energy_eV": {"Ti 2p3/2": {"r²SCAN": 453.35, "RPBE": 453.39, "PBEsol": 453.36}, "Si 2p3/2": {"r²SCAN": 98.97, "RPBE": 99.08, "PBEsol": 99.16}}, "clean_face's_work_function_eV": {"r²SCAN": 3.76, "RPBE": 3.66, "PBEsol": 3.84}, "work_function_with_the_species_in_r²SCAN_eV": 2.9}, "lines": [{"line": "Ta 4f7/2", "atom": "Ta1", "which_is": "Ta in Ta(NMe2)5, bonded to 5 N", "atoms_like_it_with_itself": 1, "bond_lengths_ang": {"N": [1.98, 2.04, 2.04, 2.06, 2.06]}, "height_over_the_clean_face's_outermost_heavy_atom_ang": 4.2, "doubt": "The hole draws much of an electron from the slab, although it lies over 4 Å above the surface. That state may be weak in a spectrum, whose main line would then lie higher.", "binding_energy_eV": {"r²SCAN": 24.99, "RPBE": 24.65, "PBEsol": 24.48}, "shifts": [{"from": "free Ta(NMe2)5's Ta bonded to 5 N", "eV": {"r²SCAN": -0.63, "RPBE": -0.69, "PBEsol": -0.58}, "initial-state_part_in_r²SCAN_eV": 1.08, "final-state_part_in_r²SCAN_eV": -1.71}], "in_r²SCAN": {"bader_charge_without_and_with_the_hole_e": [2.56, 2.17], "species'_gain_of_bader_electrons_with_the_hole": 0.78, "correction_for_the_hole's_images_already_included_eV": -0.02}}, {"line": "C 1s", "atom": "C2", "which_is": "C in Ta(NMe2)5, bonded to 3 H and N, and to Ti of the surface", "atoms_like_it_with_itself": 2, "bond_lengths_ang": {"H": [1.1, 1.1, 1.12], "N": [1.43], "surface Ti": [2.72]}, "height_over_the_clean_face's_outermost_heavy_atom_ang": 2.7, "binding_energy_eV": {"r²SCAN": 285.9, "RPBE": 285.82, "PBEsol": 285.78}, "shifts": [{"from": "free Ta(NMe2)5's C bonded to 3 H and N", "eV": {"r²SCAN": -1.01, "RPBE": -1.11, "PBEsol": -1.03}, "initial-state_part_in_r²SCAN_eV": 1.19, "final-state_part_in_r²SCAN_eV": -2.2}], "in_r²SCAN": {"bader_charge_without_and_with_the_hole_e": [0.38, -0.8], "species'_gain_of_bader_electrons_with_the_hole": 0.41, "correction_for_the_hole's_images_already_included_eV": -0.03}}, {"line": "N 1s", "atom": "N3", "which_is": "N in Ta(NMe2)5, bonded to 2 C and Ta", "atoms_like_it_with_itself": 4, "bond_lengths_ang": {"C": [1.43, 1.45], "Ta": [2.04]}, "height_over_the_clean_face's_outermost_heavy_atom_ang": 3.7, "doubt": "With a hole in every cell the work function is under 2 eV, so the species probably draws too many electrons. In one such test, putting the holes twice as far apart cut those by 30%, and the line by 0.11 eV.", "binding_energy_eV": {"r²SCAN": 398.54, "RPBE": 398.52, "PBEsol": 398.62}, "shifts": [{"from": "free Ta(NMe2)5's N bonded to 2 C and Ta (the mean of 4 such atoms, at 402.77 eV in r²SCAN, which lie from 402.74 to 402.81)", "eV": {"r²SCAN": -0.47, "RPBE": -0.55, "PBEsol": -0.49}, "initial-state_part_in_r²SCAN_eV": 0.98, "final-state_part_in_r²SCAN_eV": -1.45}], "in_r²SCAN": {"bader_charge_without_and_with_the_hole_e": [-1.28, -1.2], "species'_gain_of_bader_electrons_with_the_hole": 0.43, "range_of_the_like_atoms'_initial-state_shifts_from_this_one_eV": [0.0, 0.06], "correction_for_the_hole's_images_already_included_eV": -0.07}}, {"line": "N 1s", "atom": "N4", "which_is": "N in Ta(NMe2)5, bonded to 2 C and Ta", "atoms_like_it_with_itself": 1, "bond_lengths_ang": {"C": [1.45, 1.45], "Ta": [1.98]}, "height_over_the_clean_face's_outermost_heavy_atom_ang": 6.2, "doubt": "With a hole in every cell the work function is under 2 eV, so the species probably draws too many electrons. In one such test, putting the holes twice as far apart cut those by 30%, and the line by 0.11 eV. The hole draws much of an electron from the slab, although it lies over 4 Å above the surface. That state may be weak in a spectrum, whose main line would then lie higher.", "binding_energy_eV": {"r²SCAN": 399.44, "RPBE": 399.45, "PBEsol": 399.49}, "shifts": [{"from": "free Ta(NMe2)5's N bonded to 2 C and Ta (the one at 403.32 eV in r²SCAN, 1.45, 1.45 and 1.98 Å from its heavy neighbours)", "eV": {"r²SCAN": -0.12, "RPBE": -0.13, "PBEsol": -0.12}, "initial-state_part_in_r²SCAN_eV": 0.96, "final-state_part_in_r²SCAN_eV": -1.08}], "in_r²SCAN": {"bader_charge_without_and_with_the_hole_e": [-1.28, -1.18], "species'_gain_of_bader_electrons_with_the_hole": 0.51, "correction_for_the_hole's_images_already_included_eV": -0.22}}, {"line": "C 1s", "atom": "C5", "which_is": "C in Ta(NMe2)5, bonded to 3 H and N", "atoms_like_it_with_itself": 8, "bond_lengths_ang": {"H": [1.09, 1.1, 1.12], "N": [1.44]}, "height_over_the_clean_face's_outermost_heavy_atom_ang": 3.2, "doubt": "With a hole in every cell the work function is under 2 eV, so the species probably draws too many electrons. In one such test, putting the holes twice as far apart cut those by 30%, and the line by 0.11 eV.", "binding_energy_eV": {"r²SCAN": 285.84, "RPBE": 285.77, "PBEsol": 285.7}, "shifts": [{"from": "free Ta(NMe2)5's C bonded to 3 H and N", "eV": {"r²SCAN": -1.07, "RPBE": -1.16, "PBEsol": -1.1}, "initial-state_part_in_r²SCAN_eV": 0.84, "final-state_part_in_r²SCAN_eV": -1.91}], "in_r²SCAN": {"bader_charge_without_and_with_the_hole_e": [0.38, -0.77], "species'_gain_of_bader_electrons_with_the_hole": 0.39, "range_of_the_like_atoms'_initial-state_shifts_from_this_one_eV": [-0.15, 0.26], "correction_for_the_hole's_images_already_included_eV": -0.04}}, {"line": "Ti 2p3/2", "atom": "Ti6", "which_is": "surface Ti bonded to H and 8 Si, and to C of the species", "atoms_like_it_with_itself": 2, "bond_lengths_ang": {"H": [2.2], "Si": "2.54 to 2.90", "species C": [2.72]}, "height_over_the_clean_face's_outermost_heavy_atom_ang": 0.0, "binding_energy_eV": {"r²SCAN": 453.82, "RPBE": 453.82, "PBEsol": 453.8}, "shifts": [{"from": "the substrate's own line", "eV": {"r²SCAN": 0.46, "RPBE": 0.43, "PBEsol": 0.44}, "initial-state_part_in_r²SCAN_eV": 0.84, "final-state_part_in_r²SCAN_eV": -0.38}], "in_r²SCAN": {"bader_charge_without_and_with_the_hole_e": [1.24, 0.84], "correction_for_the_hole's_images_already_included_eV": 0.0}}], "agreement_of_the_functionals": {"shifts_whose_sign_they_agree_on": 6, "shifts_whose_sign_they_disagree_on": 0, "their_mean_span": "0.07 eV, or 11% of the shifts' mean size"}, "clean_face's_top_atoms'_binding_energies_in_r²SCAN_eV": ["Ti bonded to 8 Si, 0.1 Å deep: 453.74", "Ti bonded to 10 Si, 2.2 Å deep: 453.35", "Ti bonded to 10 Si, 2.1 Å deep: 453.68"], "structure": {"about": "In Å, with z along the outward normal. The atoms with lines are numbered, and the rest of the species and the slab's nearest atoms follow.", "cell_ang": [[12.547, 0.0, 0.0], [-1.763, 12.492, 0.0], [0.0, 0.0, 25.0]], "atoms": ["Ta1 0.00 0.00 0.00", "C2 2.65 0.65 -1.55", "N3 -1.73 -0.96 -0.49", "N4 0.00 0.00 1.98", "C5 -0.55 2.96 -1.06", "Ti6 2.33 0.73 -4.25", "C -2.20 -2.09 0.29", "C -2.65 -0.67 -1.55", "H -2.38 -2.98 -0.34", "H -1.48 -2.37 1.05", "H -3.15 -1.85 0.79", "H -2.34 0.25 -2.08", "H -3.67 -0.50 -1.18", "H -2.74 -1.54 -2.24", "C 2.35 -1.98 0.10", "N 0.98 -1.78 -0.35", "C 0.54 -2.97 -1.05", "H 2.40 -2.86 0.76", "H 2.71 -1.11 0.65", "H 3.02 -2.18 -0.74", "H -0.44 -2.84 -1.48", "H 0.54 -3.85 -0.39", "H 1.26 -3.21 -1.87", "N -0.98 1.77 -0.36", "C -2.35 1.98 0.10", "H 0.43 2.83 -1.50", "H -0.54 3.84 -0.40", "H -1.27 3.21 -1.87", "H -2.41 2.85 0.76", "H -2.71 1.11 0.65", "H -3.03 2.17 -0.75", "C 0.36 -1.14 2.81", "C -0.35 1.14 2.81", "H 0.62 -2.00 2.19", "H -0.48 -1.42 3.46", "H 1.22 -0.90 3.45", "H 0.49 1.43 3.45", "H -0.62 2.00 2.20", "H -1.19 0.90 3.47", "C 2.20 2.09 0.28", "N 1.73 0.96 -0.50", "H 1.47 2.38 1.04", "H 3.15 1.85 0.78", "H 2.39 2.97 -0.36", "H 2.75 1.52 -2.24", "H 3.67 0.48 -1.18", "H 2.34 -0.26 -2.08", "Ti -2.32 -0.75 -4.25", "Ti -1.25 3.83 -4.27", "Ti 1.26 -3.85 -4.27", "Si 2.73 -0.58 -6.38", "Si 1.79 2.03 -6.42", "Si 1.46 3.18 -4.32", "Si 0.41 -1.20 -4.25", "Si -0.40 1.18 -4.25", "Si 5.02 0.02 -4.31", "Si 3.19 -1.96 -4.23", "Si -3.18 1.94 -4.23", "Si -3.98 -3.12 -4.32", "Si 3.99 3.10 -4.32", "Si -1.45 -3.20 -4.32", "Ti 4.49 1.55 -6.34", "Ti 0.01 -0.01 -6.45", "Si -5.01 -0.04 -4.31"]}, "run_times": ["the ground state of a slab in VASP, in PBEsol and then RPBE and then r²SCAN (142 atoms): 5,344 s on 16 vCPUs (AMD EPYC).", "a core hole of a slab in VASP, in PBEsol and then RPBE and then r²SCAN, 6 runs (142 atoms): 3,991 to 5,792 s each on 16 vCPUs (AMD EPYC, Intel Xeon)."]}